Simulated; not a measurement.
{"formula": "Y6SnAs3S2", "space_group": "C2/m", "property": "optical response and colour of a metal", "method": {"name": "r²SCAN", "program": "dft", "known_error": "In our tests on 21 metals, its reflectance near 633 nm missed the measured one by 4 percentage points in the median, but by 19 to 28 in copper, TiN and AuAl₂, and in an earlier test by 38 in VN."}, "notes": ["The spectrum is that of independent particles, without local fields or spin–orbit coupling. The free electrons' damping isn't calculated, but taken as 0.1 eV. The transitions between bands are smeared by 0.1 eV, and their lifetimes, which would smooth peaks and dips, are left out.", "A reflectance is a flat surface's at normal incidence, and the colour is that of its mirror reflection in daylight. They and ε are means over polarisations. The film is free-standing and has that mean ε, and the sunlight is AM1.5G. The sphere is far smaller than the wavelength, and a value for a range is a mean over photon energy. The dip is the lowest clear local minimum from 390 to 750 nm, and its place is only rough.", "The lowest plasmon is taken as the first energy at which ε₁ rises through zero with an ε₂ under 2, or under 5 if that zero is sharp. The strongest peak of energy loss can lie far higher. Over 8 eV ε₁ often grazes zero, so the plasmon can be many eV wide, and another zero could have counted. Its energy hasn't been tested against measurement."], "values": {"unscreened_plasma_energy_of_free_electrons_eV": 3.23, "least_unscreened_plasma_energy_over_polarisations_eV": 3.0, "polarisation_of_plasmon_and_onset": "in the direction in which the crystal conducts best", "lowest_plasmon_eV": 16.26, "interband_onset_eV": null, "reflectance_percent": {"450 nm": 33, "550 nm": 29, "633 nm": 29, "650 nm": 29}, "permittivity_at_633_nm": {"ε1": 5.3, "ε2": 6.7}, "dip_in_reflectance": {"wavelength_nm": 600, "reflectance_percent": 29}, "interband_ε2": {"0.5 eV": 13, "0.75 eV": 7.6, "1 eV": 7.3, "1.25 eV": 7.8, "1.5 eV": 8.2, "2 eV": 6.5, "3 eV": 8.9, "5 eV": 7.9}, "colour_CIELAB": {"L*": 61, "a*": 1, "b*": -5, "C*": 5}, "sunlight_absorbed_by_an_opaque_piece_percent": 64, "daylight_through_a_10_nm_film_percent": 51, "width_of_hyperbolic_range_eV": 0.0, "absorption_of_a_small_sphere_in_water_um2_per_um3": {"400 to 700 nm": 13, "700 to 1350 nm": 10}, "mean_interband_ε2_from_800_to_2500_nm": 8.3}, "structure": {"cell": {"a": 17.901, "b": 4.088, "c": 8.259, "beta": 103.24}, "sites": [["Y", "4i", 0.1669, 0, 0.5854], ["Y", "4i", 0.1708, 0, 0.0839], ["Y", "4i", 0.4986, 0, 0.738], ["Sn", "2a", 0, 0, 0], ["As", "2c", 0, 0, 0.5], ["As", "4i", 0.333, 0, 0.1701], ["S", "4i", 0.3296, 0, 0.6594]], "relaxed_in": "r²SCAN", "starting_structure": "a calculated one from the Alexandria database"}, "ground_state": {"method": "r²SCAN", "program": "dft", "energy_above_hull_meV_per_atom": 44, "magnetic_order": "none"}, "notes_on_the_results": {"notes": ["The free electrons' plasma energy is 3.23 eV (3.5 along b, 3.2 at 36° from c and 3.0 at 23° from a). The plasmon is given for light polarised in the direction in which the crystal conducts best. That polarisation's ε₁ first rises through zero at 1.10 eV, but with an ε₂ of 9.4 that is too damped to count as a plasmon. The lowest zero that is sharp, or has little loss, is the plasmon at 16.26 eV.", "Up to 8 eV, the mean ε₂ of the transitions between bands has a local peak of 9.0 at 3.1 eV. For light polarised in the direction in which the crystal conducts best, the ε₂ of the transitions between bands is already over 1 at 0.3 eV, the lowest energy that is looked at, so no onset is given. A clear window, in which it stays under 1 just above the plasmon, is looked for only where the plasmon lies under 5 eV.", "At 633 nm, depending on the polarisation, the reflectance runs from 28 to 30%, a contrast of 2 points.", "Between 0.5 and 5 eV, a small sphere of it in water absorbs with its most prominent peak at 0.91 eV, where its cross-section for each volume is 11 μm² per μm³ and ε is −1.2 + 6.8i for the polarisation that absorbs most. By 5 eV that cross-section has risen further, to 43. The sphere's plasmon needs ε₁ near −3.5 and a small ε₂.", "From 6.58 eV to 7.17 eV, ε₁ is negative for one polarisation and positive for another, and that is the widest of several such stretches. But to count as hyperbolic it has to be larger in size than ε₂ in both, and no such range is 0.05 eV wide. Within that stretch it comes nearest at 6.72 eV, where ε is −0.57 + 7.7i along b and 0.47 + 6.4i at 34° from a."]}, "run_times": {"this_property": ["r²SCAN single point with independent-particle optics (12 atoms, 240 k-points, 120-point k-mesh for the optics, 182 bands, k·p interpolation between the k-points): 54 s on 16 vCPUs (AMD EPYC)."]}}